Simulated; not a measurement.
{"material": "amorphous In₁₁Ag₇Se₅₂Te₃₀", "nominal_atomic_percent": {"Ag": 7.0, "In": 11.0, "Se": 52.0, "Te": 30.0}, "how_its_cells_were_made": "The learned potential PET-MAD-S 1.6 cooled 6 melts of about 100 atoms (starting temperature 900 to 1000 K) at 6.7 to 7.5 K/ps, under 1 GPa and with its pressure corrected to DFT's, to 45% of their starting temperature, and then to 300 K in a few ps. VASP, in r²SCAN+rVV10 without spin, then relaxed each glass's atoms and volume at 0 K. The melts were cooled under a load, which was chosen to bring six trial glasses near their measured densities. So fast a quench leaves more disorder than a real glass has, and the composition may really crystallise or unmix.", "cell": "Number 2 of 6. One cell's values scatter about the glass's.", "atoms_in_the_cell": {"Ag": 7, "In": 11, "Se": 52, "Te": 30}, "structure": {"method": "A learned potential's quench, last relaxed in r²SCAN+rVV10 by our DFT code.", "cubic_cell_side_angstrom": 14.364, "positions_angstrom": {"Ag": [[0.85, 7.27, 10.73], [1.76, 2.31, 1.4], [8.06, 1.2, 13.47], [2.41, 8.85, 8.29], [1.42, 1.97, 7.64], [4.94, 6.62, 3.84], [8.55, 10.49, 4.51]], "In": [[2.26, 11.09, 1.09], [13.17, 12.19, 5.09], [11.3, 7.93, 11.9], [9.99, 13.84, 6.29], [7.64, 0.11, 3.11], [13.9, 5.76, 14.05], [3.87, 4.84, 9.52], [11.37, 3.5, 11.34], [13.1, 9.11, 0.72], [5.65, 9.74, 2.23], [5.15, 13.62, 0.49]], "Se": [[3.76, 8.85, 0.52], [8.3, 1.22, 7.26], [12.49, 1.79, 9.63], [8.4, 11.13, 10.77], [1.97, 13.67, 4.61], [4.4, 11.38, 7.65], [3.79, 2.21, 10.04], [3.95, 1.76, 6.86], [8.13, 10.53, 1.87], [1.47, 3.08, 3.92], [12.44, 13.8, 7.02], [0.38, 10.16, 2.69], [8.77, 11.56, 6.94], [10.08, 0.33, 3.85], [5.54, 11.96, 12.83], [1.38, 8.39, 3.93], [6.42, 1.48, 1.18], [12.68, 11.59, 14.28], [10.37, 2.69, 1.65], [4.26, 12.08, 2.44], [13.65, 3.22, 0.77], [1.16, 4.3, 8.95], [14.32, 7.83, 8.32], [10.03, 4.61, 0.38], [12.98, 1.97, 13.3], [5.88, 13.46, 4.77], [4.06, 6.8, 7.7], [0.49, 8.16, 13.43], [8.99, 3.7, 12.53], [6.53, 5.31, 9.68], [1.11, 12.89, 14.0], [5.12, 4.04, 3.56], [13.14, 9.58, 10.93], [10.69, 8.18, 0.03], [7.02, 7.16, 2.07], [11.39, 10.7, 3.86], [12.79, 5.68, 11.62], [13.56, 13.6, 2.92], [7.81, 4.33, 6.26], [10.07, 4.16, 8.89], [7.88, 12.76, 1.1], [9.1, 7.56, 10.55], [12.44, 6.67, 1.85], [5.52, 8.97, 4.77], [0.68, 13.01, 10.0], [0.63, 11.07, 6.63], [9.12, 7.73, 4.54], [13.53, 5.36, 3.65], [9.67, 0.05, 9.99], [6.14, 10.03, 8.46], [3.15, 6.27, 11.66], [7.54, 8.47, 12.82]], "Te": [[3.21, 9.96, 5.6], [10.87, 9.83, 7.24], [11.41, 12.58, 2.04], [7.63, 3.77, 3.82], [2.92, 5.68, 5.74], [14.11, 1.67, 5.39], [3.77, 12.62, 11.12], [12.08, 3.23, 6.69], [3.79, 4.32, 0.78], [7.16, 6.39, 14.07], [10.74, 0.74, 14.26], [7.95, 6.99, 6.54], [10.38, 6.66, 8.42], [12.36, 11.23, 9.12], [3.56, 1.33, 4.44], [7.51, 3.06, 10.19], [11.45, 13.39, 11.57], [7.51, 13.51, 11.19], [5.15, 8.76, 10.55], [10.14, 11.18, 12.69], [2.78, 6.85, 1.91], [6.57, 13.71, 7.23], [5.46, 2.22, 11.99], [0.3, 5.7, 7.03], [0.56, 1.17, 10.25], [2.0, 4.38, 12.95], [2.74, 10.04, 10.87], [1.66, 13.34, 7.37], [11.23, 4.58, 4.44], [2.74, 0.53, 13.95]]}}, "density": {"method": "The volume that VASP's r²SCAN+rVV10 gave after the learned potential's quench.", "known_error": "It was about 4% under the measured density in 32 chalcogenide glasses and films.", "g_per_cm3": 5.58}, "thermal_conductivity": {"method": "Calculated by the harmonic theory of Allen and Feldman, in r²SCAN+rVV10 without spin, by our plane-wave PAW DFT code. That relaxed the cell's atoms again at its volume, to 0.003 eV/Å, and found its force constants by perturbation theory, at 420 eV and Γ. They were interpolated to 4×4×4 wavevectors. The long-ranged forces of the Born charges are left out in this cell, where the filled and empty levels at that k-point, which may be a defect's, lie within 0.5 eV, and the levels there are smeared by 0.05 eV. A mode's diffusivity sums its couplings to the others by the heat flux, and we gave that sum's delta function a Gaussian's standard deviation of 0.32 meV, which is four spacings of the lower half of the modes. The modes have Bose–Einstein statistics, and the structure is frozen at every temperature. Anharmonicity, the long free paths of sound waves, any electrons' heat and a film's interfaces are left out.", "known_error": "It usually reads low, and it failed its check on changes. For about 35 chalcogenide glasses and films at room temperature, it gave a median of about 0.75 of the measured value, and 0.6 to 1.15 for eight in ten. Most bulk selenides read about 0.7, as did Ge₂Sb₂Te₅, the best-measured film, while one laboratory's films and two Te-rich glasses mostly read high. It followed the changes among bulk Ge–Ga–Se glasses, but among like tellurides it did worse than assuming none. Other temperatures are unchecked, and many such glasses soften or crystallise below 600 K.", "at_300_k_w_per_m_k": 0.154, "along_x_y_and_z_at_300_k_w_per_m_k": [0.16, 0.139, 0.163], "by_temperature_w_per_m_k": {"100 K": 0.143, "150 K": 0.15, "200 K": 0.152, "250 K": 0.153, "300 K": 0.154, "400 K": 0.155, "500 K": 0.155, "600 K": 0.155}}, "run_times": ["r²SCAN+rVV10 relaxation, perturbation theory and Allen–Feldman sums in our DFT code (100 atoms): 2,970 s on 16 vCPUs (AMD EPYC)."]}